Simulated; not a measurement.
{"formula": "HgZnS2", "space_group": "Cm", "property": "refractive index and optical absorption", "method": {"name": "r²SCAN by independent particles, moved to HSE06's gap, without excitons, local fields, phonons or spin–orbit coupling", "program": "dft", "known_error": "In our tests on 54 crystals with direct gaps over 1.2 eV, it missed the refractive index measured below the gap by 3% on average, while Abbe numbers were about a quarter too high, and absorption near the edge was often only half the measured."}, "notes": ["If p, d or f levels of Hg form a band edge, spin–orbit coupling mixes them, which can shrink the spread between polarisations.", "The onsets share the error of HSE06's gap. In our tests on 150 semiconductors to which it gave 1 to 4 eV, HSE06 missed the measured gap by 0.3 eV on average, and was up to about 1 eV too narrow in ionic ones."], "caution": "The crystal's structure or ground state is in some doubt; see the notes after the results.", "structure": {"cell": {"a": 13.21, "b": 3.96, "c": 6.98, "beta": 99.4}, "sites": [["Hg", "2a", 0, 0, 0], ["Hg", "2a", 0.2428, 0, 0.7271], ["Zn", "2a", 0.4916, 0, 0.4785], ["Zn", "2a", 0.7483, 0, 0.2392], ["S", "2a", 0.1968, 0, 0.0686], ["S", "2a", 0.4386, 0, 0.7799], ["S", "2a", 0.6703, 0, 0.5165], ["S", "2a", 0.9279, 0, 0.317]], "relaxed_in": "r²SCAN", "starting_structure": "a calculated one from the Alexandria database"}, "values": {"refractive_index_at_long_wavelengths": 2.55, "electronic_permittivity": 6.53, "refractive_index_at_589_nm": 2.78, "refractive_index_at_589_nm_by_polarisation": {"along b": 2.72, "at 3° from a": 2.77, "nearly perpendicular to the ab plane": 2.86}, "birefringence_at_long_wavelengths": 0.058, "birefringence_at_589_nm": 0.132, "abbe_number": null, "onset_of_direct_absorption_at_1_per_μm_eV": 1.6, "onset_above_band_gap_eV": 0.08, "onset_of_direct_absorption_at_10_per_μm_eV": 2.78, "direct_absorption_at_589_nm_per_μm": 5.6, "efficiency_of_an_ideal_solar_cell_0.5_μm_thick_by_direct_absorption_percent": 28.8}, "ground_state": {"method": "r²SCAN", "program": "dft", "energy_above_hull_meV_per_atom": 29, "magnetic_order": "none"}, "notes_on_the_results": {"notes": ["Every transition is moved up by 0.62 eV, which makes the least direct gap 1.52 eV, as in HSE06. That is also its band gap.", "The transition across r²SCAN's least direct gap, at Γ, is allowed: its Kane energy 2|p|²/m is 2.43 eV, as a mean over polarisations. Another strong transition lies only 0.08 eV higher, and isn't counted.", "Some polarisation reaches 1 per μm at 1.54 eV, and at 1.74 eV all of them do, a spread of 0.19 eV. The first polarisation lies along b and the last at 41° from c, 90° apart.", "Up to 9 eV, the mean ε₂, smoothed, has peaks of 5.9 at 4.0 eV, 9.6 at 7.0 eV and 7.7 at 8.3 eV.", "Light of 589 nm lies above the direct gap, so the index there is the real part of a complex one, which we haven't tested and which can change fast with the wavelength. The mean index doesn't rise from 656 nm to 486, where it is 2.81 and 2.78, so it has no Abbe number.", "Sunlight (AM1.5G) offers 28.2 mA/cm² above the band gap of 1.52 eV, of which a film 500 nm thick on a mirror, with no reflection at its front, absorbs 25.6. With only the radiative loss of a perfect absorber with that gap, a film's efficiency would be 28.8%.", "The remaining notes are on the crystal's structure and ground state.", "Without spin–orbit coupling, a narrow gap in r²SCAN of a compound of Sb, Te, Hg or Tl can be too wide as well as too narrow."]}, "run_times": {"this_property": ["HSE06 single point (8 atoms, 80 k-points): 17 s on 16 vCPUs (AMD EPYC).", "r²SCAN single point with independent-particle optics, 2 runs (8 atoms, 200 k-points): 19 s (1 k-point for the optics, 13 empty bands) and 5.1 min (35 empty bands) on 4 vCPUs (AMD EPYC).", "Together these used 26 vCPU-minutes."]}}